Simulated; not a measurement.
{"formula": "Ag3NbTe4", "space_group": "P-43m", "property": "large polarons", "method": {"name": "r²SCAN+rVV10, by Fröhlich's model and Feynman's solution of it, from the band masses, the Born charges and the vibrations at Γ, with the response to a field in r²SCAN", "program": "dft", "known_error": "In our tests on six simple semiconductors and halides, the electrons' coupling lay within 20% of the value that follows from measurements in five (listed by Devreese, arXiv:cond-mat/0004497) and was half of it in CuCl (whose measured phonon we took from memory), and holes, edges of d or f bands and compounds of Pb, Bi or Po weren't tested."}, "notes": ["Spin–orbit coupling is left out. Where an edge is made of the levels of Te, other than s levels, it can change that carrier's mass severalfold, and the other values change with the mass.", "Masses are in electron masses, at the polar phonons' energy from each band edge, and α is the Fröhlich coupling. The model leaves out short-range forces, which can trap a carrier whatever its α.", "The remaining notes are on the crystal's structure and ground state.", "r²SCAN+rVV10 puts Cu's and Ag's filled d levels too high, so such a compound's gap is typically 0.6 to 1.1 eV too narrow, and can close."], "caution": "Some of these results are doubtful; see the notes after them.", "structure": {"cell": {"a": 6.336}, "sites": [["Ag", "3c", 0, 0.5, 0.5], ["Nb", "1b", 0.5, 0.5, 0.5], ["Te", "4e", 0.2533, 0.2533, 0.2533]], "relaxed_in": "r²SCAN+rVV10", "starting_structure": "a calculated one, made by putting other elements into a structure from the Materials Project or the Crystallography Open Database and relaxing it with the learned potential PET-OMat"}, "values": {"electron_frohlich_coupling": 0.313, "electron_polaron_binding_meV": 4.4, "electron_polaron_mass_m_e": 1.1, "hole_frohlich_coupling": 0.22, "hole_polaron_binding_meV": 3.1, "hole_polaron_mass_m_e": 0.57, "mean_longitudinal_polar_phonon_meV": 14}, "ground_state": {"method": "r²SCAN+rVV10", "program": "dft", "energy_above_hull_meV_per_atom": 9, "magnetic_order": "none"}, "notes_on_the_results": {"notes": ["ε∞ is 7.21 and ε₀ is 7.74, and 1/ε∞ − 1/ε₀, as a mean over directions, is 0.00945. The longitudinal polar modes that screen most lie between 11 and 29 meV.", "Electrons, at X: the conductivity mass is 1.0, and α uses ⟨√m⟩² = 1.1. Summed over the polar modes, α is 0.31, and with a mean phonon of 14 meV the length √(ħ/2mω) is 15.9 Å. The polaron is bound by 4.4 meV, and its mass is 1.1.", "Holes, at R: the conductivity mass is 0.55, and α uses ⟨√m⟩² = 0.53, over 3 bands. Summed over the polar modes, α is 0.22, and with a mean phonon of 14 meV the length √(ħ/2mω) is 22.7 Å. The polaron is bound by 3.1 meV, and its mass is 0.57. By direction and band, the masses run from about 0.32 to 1.9 or more, so one mass stands for them only roughly.", "With so narrow a calculated gap, ε∞ and a light band's mass can be far off, and the polarons' values with them."]}, "run_times": {"this_property": ["r²SCAN+rVV10 finite-difference Γ-point phonons with their ground state (8 atoms, 54 k-points): 23 s on 16 vCPUs (AMD EPYC).", "r²SCAN DFPT permittivity and Born charges with their ground state (8 atoms, 54 k-points, further k-points of its own for the field's response): 31 s on 4 vCPUs (AMD EPYC).", "r²SCAN+rVV10 single point with band energies, 2 runs (8 atoms, 54 k-points): 15 s (bands at 49 k-points) and 17 s (bands at 56 k-points) on 4 vCPUs (AMD EPYC).", "Together these used 10 vCPU-minutes."]}}